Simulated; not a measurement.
{"formula": "Gd11Y5O24", "space_group": "C2", "property": "band gap and magnetic moments under pressure", "method": {"name": "r²SCAN, from cells of slightly less and more volume with the shape and atoms relaxed, at 0 K", "program": "dft", "known_error": "In our tests of r²SCAN on nine mostly stiff crystals without moments, the gap's dE/d ln V was on average 1.0 eV from the measured one and its dE/dP 7 meV per GPa, though a soft crystal's error per GPa can be many times that, and those tests say nothing of a magnet's slopes."}, "notes": ["The remaining notes are on the crystal's structure and ground state.", "The gap in r²SCAN is typically 20 to 30% too narrow, by our tests.", "r²SCAN can choose the wrong magnetic order, or give one to a crystal that really has none."], "values": {"gap_slope_with_pressure_meV_per_GPa": 13.5, "gap_slope_with_log_volume_eV": -1.94, "least_direct_gap_slope_with_log_volume_eV": -2.19, "log_moment_slope_with_log_volume": 0.02, "hydrostatic_bulk_modulus_GPa": 143}, "structure": {"cell": {"a": 15.182, "b": 10.738, "c": 10.741, "beta": 134.95}, "sites": [["Gd", "2a", 0, -0.0003, 0], ["Gd", "2a", 0, 0.5, 0], ["Gd", "2b", 0, 0.4355, 0.5], ["Gd", "4c", 0.2173, 0.9673, 0.4679], ["Gd", "4c", 0.2181, 0.4677, 0.9682], ["Gd", "4c", 0.2495, 0.217, 0.7171], ["Gd", "4c", 0.2498, 0.7182, 0.7816], ["Y", "2b", 0, 0.9346, 0.5], ["Y", "4c", 0.0005, 0.217, 0.7499], ["Y", "4c", -0.0002, 0.7181, 0.2502], ["O", "4c", 0.0962, 0.0871, 0.4871], ["O", "4c", 0.0976, 0.3463, 0.9868], ["O", "4c", 0.0978, 0.5892, 0.7084], ["O", "4c", 0.0978, 0.8463, 0.2086], ["O", "4c", 0.1279, 0.8588, 0.7786], ["O", "4c", 0.1288, 0.0783, 0.9769], ["O", "4c", 0.1287, 0.3563, 0.4761], ["O", "4c", 0.1288, 0.5782, 0.2814], ["O", "4c", 0.1375, 0.816, 0.5175], ["O", "4c", 0.1394, 0.6204, 0.0179], ["O", "4c", 0.1396, 0.1202, 0.2616], ["O", "4c", 0.1396, 0.3155, 0.7608]], "relaxed_in": "r²SCAN", "starting_structure": "a guess, made by putting other elements into another crystal's structure, and relaxing or resizing it with learned potentials"}, "ground_state": {"method": "r²SCAN", "program": "dft", "energy_above_hull_meV_per_atom": 0, "band_gap_eV": 4.11, "magnetic_order": "ferrimagnetic"}, "notes_on_the_results": {"notes": ["With 2% less and more volume (steps of 0.02 in ln V), and the shape and atoms relaxed, in the same magnetic order, the pressure changes by +2.99 and −2.74 GPa, which is a bulk modulus of 143 GPa. Each 1% of volume changes a by 0.34%, b by 0.33% and c by 0.34%, and the angles too.", "The r²SCAN gap changes by +37 meV when squeezed and by −40 meV when stretched, so dE/d ln V is −1.94 eV and dE/dP is 13.5 meV per GPa.", "The least direct gap changes by +42 meV when squeezed and by −45 meV when stretched, so its dE/d ln V is −2.19 eV and its dE/dP is 15.3 meV per GPa.", "The integral of the spin density's size, which is 1.94 μB per atom, changes by −0.04% when squeezed and by +0.04% when stretched, so d ln m/d ln V is 0.02. The net moment doesn't change."]}, "run_times": {"this_property": ["r²SCAN relaxation in a fixed cell, 7 runs (40 atoms, 4×4×4 k-mesh, spin-polarised): from 2.7 min (2 steps) to 7.0 min (4 steps) on 16 vCPUs (AMD EPYC), summing to 31 min.", "r²SCAN single point with band energies, 3 runs (40 atoms, 4×4×4 k-mesh, spin-polarised): from 1.7 min (bands at 15 k-points) to 3.8 min (bands at 56 k-points) on 16 vCPUs (AMD EPYC), summing to 7.2 min.", "Together these used 10 vCPU-hours."]}}